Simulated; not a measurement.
{"formula": "MgBe2Te3", "space_group": "Cc", "property": "point defect", "of": {"defect": "Te vacancy", "site": ["Te", "4a", 0.3602, 0.233, 0.6262]}, "method": {"name": "HSE06 supercell at one k-point, with the atoms held where r²SCAN+rVV10 left them after a search in PBEsol, and corrected for its size", "program": "VASP 6.6.1, with our DFT code for the band gap and the permittivities, and pydefect 0.10.1 for the correction", "known_error": "Seven anion vacancies' levels were 0.5 eV from measured ones on average."}, "notes": ["Charges from +2 to −4 were calculated, in a supercell of 48 atoms whose images lie 11.0 Å apart. There, at one mean-value k-point, away from Γ, VASP relaxed 25 defect structures with PBEsol, and then, with r²SCAN+rVV10, the best at each charge that the defect held. A relaxation stops, often at its first step in the second functional, once it is predicted to gain under 4 meV more in the first or 8 meV in the second, and that gain is counted. One that runs out of steps may have up to 50 meV left. The size correction (after Kumagai and Oba) uses a static permittivity of 8.2 to 8.3 by axis. Of three sites it is on the one that is lowest at a charge of +2, by 0.08 and 0.10 eV in PBEsol. Its other charges were started only there, and on another site its levels may differ.", "Only the nearest neighbours are listed, so longer bonds may be left out.", "The remaining notes are on the crystal's structure and ground state.", "The gap in r²SCAN+rVV10 is typically 20 to 30% too narrow, by our tests.", "With spin–orbit coupling a gap in r²SCAN+rVV10 is usually too narrow, so it needn't be nearer the real one than the gap without."], "caution": "Some of these results are doubtful; see the notes after them.", "values": {"host_band_gap_eV": 2.76, "stable_charges": [2, 0, -2], "further_charges_may_be_stable": true, "transition_levels": [{"charges": "+2/0", "above_valence_band_eV": 1.4, "below_conduction_band_eV": 1.36}, {"charges": "0/-2", "above_valence_band_eV": 2.43, "below_conduction_band_eV": 0.33}]}, "structure": {"cell": {"a": 7.219, "b": 12.614, "c": 7.152, "beta": 108.58}, "sites": [["Mg", "4a", 0, 0.0862, 0], ["Be", "4a", 0.0011, 0.4165, 0.9937], ["Be", "4a", 0.497, 0.2427, 0.9929], ["Te", "4a", 0.3554, 0.3986, 0.0976], ["Te", "4a", 0.3602, 0.233, 0.6262], ["Te", "4a", 0.4034, 0.08, 0.1295]], "relaxed_in": "r²SCAN+rVV10", "starting_structure": "a calculated one from the Alexandria database"}, "ground_state": {"method": "r²SCAN+rVV10", "program": "our DFT code", "energy_above_hull_meV_per_atom": 45, "magnetic_order": "none"}, "notes_on_the_results": {"notes": ["VASP then ran HSE06 on six of the defect's structures and on the perfect cell, with the atoms held. Those are the states that were stable in r²SCAN or might become so, and the hybrid hasn't tested any other charge. The valence-band top is the perfect cell's highest level, moved by r²SCAN's step from its k-point to the true top, and the gap of 2.8 eV is HSE06's by our DFT code. These values leave out spin–orbit coupling, which narrows the ground state's gap by 0.26 eV.", "As the Fermi level rises through the gap, the defect's charge seems to go from +2 to 0, then −2. (+2/0) lies 1.40 eV above the valence-band top and 1.36 eV below the conduction-band bottom. It takes more than one electron at once, but there the charge +1 lies 0.02 eV higher, so near that a negative U isn't shown. (0/−2) lies 2.43 eV above the valence-band top and 0.33 eV below the conduction-band bottom. It takes more than one electron at once, but there the charge −1 lies 0.01 eV higher, so near that a negative U isn't shown.", "Counting from the valence-band top, the study from r²SCAN+rVV10's energies, in the same gap, has (+2/+1) at 1.22 eV; (+1/0) at 1.35 eV; (0/−1) at 2.38 eV; (−1/−2) at 2.44 eV.", "At a charge of +2, its 3 nearest Be (at first 2.47 to 2.51 Å away) move about 0.65 Å outwards, and its nearest Mg (at first 2.76 Å away) moves about 0.4 Å outwards. At a charge of 0, one Mg atom nearby moves 1.1 Å towards the site, and then has 2 Be at 2.92 to 3.54 Å and 3 Te at 3.00 to 3.21 Å. At a charge of −2, one Mg atom nearby moves 1.6 Å towards the site, and then has 3 Be at 2.66 to 3.08 Å and 1 Te at 3.12 Å.", "The study in r²SCAN has these doubts, which the hybrid hasn't tested. A separate search, for the crystal's doping limits, found this defect lower, with a formation energy at the valence-band top of 5.10 eV at a charge of −1 and 7.96 eV at −2, though perhaps on another site. So a stable charge or a level may be missing or wrong here.", "HSE06 often makes so wide a gap too narrow, by a few tenths of an eV or, in the widest, by over 2 eV, so levels may lie further from one edge or both than is given, and one just inside the true gap may be missed."]}, "run_times": {"this_property": ["Our DFT code, r²SCAN single point, 2 runs (12 atoms): 15 s (36 k-points) and 30 s (135 k-points) on 4 vCPUs (AMD EPYC).", "Our DFT code, r²SCAN single point with band energies (12 atoms, 36 k-points, bands at 79 k-points): 15 s on 16 vCPUs (AMD EPYC).", "Our DFT code, r²SCAN single point with band energies, 2 runs (12 atoms, 36 k-points): 17 s (bands at 8 k-points) and 21 s (bands at 20 k-points) on 4 vCPUs (AMD EPYC).", "Our DFT code, HSE06 single point with band energies (12 atoms, 36 k-points, bands at 1 k-point): 4.2 min on 16 vCPUs (Intel Xeon).", "Our DFT code, r²SCAN single point with band energies (12 atoms, 4×4×4 k-mesh, bands at 4 k-points): 16 s on 4 vCPUs (Intel Xeon 6975P-C).", "Our DFT code, r²SCAN DFPT Γ-point phonons, permittivity and Born charges with their ground state (12 atoms, 60 k-points, further k-points of its own for the field's response): 6.7 min on 4 vCPUs (Intel Xeon Platinum 8488C).", "pydefect, finite-size charge corrections, 32 runs: 1 to 3 s each on 4 vCPUs (AMD EPYC), summing to 63 s.", "Its runs, timed or not, include those on the perfect crystal, and the semilocal search for the defect's structures."]}}